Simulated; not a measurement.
{"formula": "BaLa2ZnO5", "space_group": "I4/mcm", "property": "lattice thermal conductivity", "of": {"temperature_K": 600}, "method": {"name": "the phonons' Boltzmann equation with three-phonon, four-phonon and isotope scattering, and wave-like tunnelling between branches, on forces from r²SCAN", "program": "The DFT code, phono3py 4.13 and FourPhonon 1.3, with our own scripts for the force constants", "known_error": "In our tests near 300 K, some in PBEsol, crystals that were too anharmonic for this method or had imaginary modes came out at 0.3 to 4 times the measured value."}, "notes": ["Wavevectors q are in the reciprocal axes of the conventional cell.", "The remaining notes are on the crystal's structure and ground state.", "The gap in r²SCAN is typically 20 to 30% too narrow, by our tests."], "caution": "Some of these results are doubtful; see the notes after them.", "structure": {"cell": {"a": 6.905, "c": 11.588}, "sites": [["Ba", "4a", 0, 0, 0.25], ["La", "8h", 0.1747, 0.6747, 0], ["Zn", "4b", 0, 0.5, 0.25], ["O", "4c", 0, 0, 0], ["O", "16l", 0.1452, 0.6452, 0.3661]], "relaxed_in": "r²SCAN", "starting_structure": "a measured one from the Crystallography Open Database"}, "values": {"conductivity_W_per_m_K": null}, "ground_state": {"method": "r²SCAN", "program": "dft", "energy_above_hull_meV_per_atom": 0, "magnetic_order": "none"}, "notes_on_the_results": {"notes": ["The conductivity isn't settled, since at 600 K the calculated widths of its phonons are on average 8.4% of their frequencies, and we trust this perturbation theory only up to 8%. The fitted force constants give no imaginary phonon.", "The solution itself came to 1.52 W/(m K), as a mean over directions. That and the figures below may be far off, and count as no values. In our tests, crystals that were too anharmonic mostly came out at 0.4 to 0.9 times their measured conductivities, but CuI at 4 times. The force constants were fitted to the forces in 66 randomly displaced supercells, with Born charges found by perturbation theory with r²SCAN.", "By direction, the solution came to 1.45 W/(m K) in the plane of a and b, and 1.65 along c.", "The heat capacity is 2.60 MJ/(m³ K). In displacements as large as classical thermal motion's, the cubic forces are 23% of the harmonic ones. The strongest bonds set that figure, which says little of a loosely held atom. Over all the modes, most of which carry little heat, the phonons' widths are on average 8.4% of their frequencies. Four-phonon collisions make 18% of the scattering of those that carry the heat.", "Half of the heat is carried by phonons below 52 cm⁻¹, and nine tenths below 255, in a spectrum that reaches 648 and whose widest gap runs from 467 to 520. Half is carried by free paths of over 7.0 nm, in modes that hold 0.80% of the heat capacity. Half is carried by phonons that are faster than 2.4 km/s, and half by those that live longer than 3.0 ps. These medians follow whichever modes still carry the heat, so more scattering can raise them.", "By frequency, in steps of 50 cm⁻¹ from zero, the shares of the heat are 47, 22, 11, 6, 4, 2, 2 and 2%, with 4% above 400. By branch, counted from the lowest at each wavevector, the first 6 carry 20, 23, 19, 1, 1 and 1%, and the other 48 together 34%.", "These are the 8 modes with the largest shares of the heat on this mesh of 490 wavevectors, each with its number of equivalent wavevectors, its frequency, speed and lifetime, and their joint share: branch 3 at q = (1/7, 0, 0), ×4, 36 cm⁻¹, 5.0 km/s, 7.7 ps, 5.2%; branch 3 at q = (0, 0, 1/5), ×2, 32 cm⁻¹, 5.4 km/s, 17 ps, 5.1%; branch 2 at q = (1/7, 0, 1/5), ×8, 27 cm⁻¹, 2.8 km/s, 15 ps, 4.9%; branch 3 at q = (1/7, 0, 1/5), ×8, 47 cm⁻¹, 4.7 km/s, 3.6 ps, 3.4%; branch 1 at q = (1/7, 0, 0), ×4, 20 cm⁻¹, 2.8 km/s, 13 ps, 2.8%; branch 1 at q = (1/7, 0, 1/5), ×8, 26 cm⁻¹, 2.8 km/s, 8.4 ps, 2.8%; branch 1 at q = (1/7, 1/7, 0), ×4, 27 cm⁻¹, 2.7 km/s, 12 ps, 2.0%; branch 2 at q = (1/7, 0, 0), ×4, 20 cm⁻¹, 2.8 km/s, 9.5 ps, 2.0%. The modes nearest Γ also stand for the longer waves that the mesh misses, so their shares, and those of the lowest frequencies, depend on the mesh. The four-phonon rates are sampled at random, so the lifetime and share of a mode that is scattered mostly that way can be far off.", "It would be 15% higher without four-phonon scattering, the same with one isotope of each element, and the same by relaxation times. Tunnelling between modes gives 39% of it, or 0.60 W/(m K), which is left out of the shares of the heat above. Our own correction for the longest sound waves, which phono3py's mesh samples poorly, gives 8% of the conductivity. In grains of 100 nm, whose walls scatter every phonon, it is 1.39 W/(m K), or 91% as much. Of the heat in those grains, tunnelling aside, half is carried below 59 cm⁻¹ and nine tenths below 282, and the lowest three branches carry 56%. With the bulk crystal's tunnelling, the conductivity within such a grain is 1.34 W/(m K) along a, 1.34 along b and 1.48 along c. Tunnelling isn't calculated again for the mean values without four-phonon scattering, with one isotope of each element and in grains, but is held at 0.60 W/(m K).", "By the fitted force constants, the lowest optical mode at Γ is 66 cm⁻¹, with 73% of its kinetic energy on Ba and 27% on La; and the lowest mode of the waves that double the cell, at q = (1/2, 0, 1/2), is 62 cm⁻¹, with 55% of its kinetic energy on Ba and 34% on La.", "At 600 K its phonons are strongly damped. Heat then also shifts their frequencies, which is left out, and can change the value by a third or more.", "A separate calculation of its harmonic spectrum, by frozen waves, found no imaginary mode at its own wavevectors."]}, "run_times": {"this_property": ["Drawing of randomly displaced supercells: 2 s on 4 vCPUs (AMD EPYC).", "r²SCAN single point, 48 runs: from 8 s (90 atoms, 2 k-points) to 41 s (90 atoms, 9 k-points) on 16 vCPUs (AMD EPYC), summing to 14 min.", "r²SCAN single point, 22 runs: from 21 s to 32 s (both of those: 72 atoms, 2 k-points) on 4 vCPUs (AMD EPYC), summing to 9.0 min.", "r²SCAN DFPT permittivity and Born charges with their ground state (18 atoms, 32 k-points, further k-points of its own for the field's response): 14 s on 16 vCPUs (AMD EPYC).", "phono3py and FourPhonon, phonon Boltzmann transport with three-phonon scattering and randomly sampled four-phonon processes, after a fit of force constants to given forces (18 atoms, 490 three-phonon q-points): 3.9 min on 16 vCPUs (AMD EPYC).", "Together these used 5.3 vCPU-hours."]}}